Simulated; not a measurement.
{"formula": "VRh6Sn", "space_group": "P4/mmm", "property": "electric field gradients and quadrupole couplings", "method": {"name": "r²SCAN", "program": "dft", "known_error": "In our tests on 74 crystals, 83 quadrupole couplings of various elements lay typically 10% from the measured ones, and within 25% four times in five, though small ones can be far off."}, "notes": ["The gradients are for atoms at rest. Vzz is the tensor's principal value of largest size. A coupling is the size of eQVzz/h, for the isotope's tabulated quadrupole moment Q (Stone, IAEA, INDC(NDS)-0833, 2021). A site's number counts its element's sites in the structure's order.", "Spin–orbit coupling is left out, which can move the gradients at and beside Sn. In our tests it moved some heavy elements' by next to nothing, and Bi's in Bi₂Se₃ by over half."], "caution": "Some of these results are doubtful; see the notes after them.", "values": {"sites": {"V": {"Vzz_1e21_V_per_m2": 0.02}, "Rh1": {"Vzz_1e21_V_per_m2": -4.22, "asymmetry": 0.0}, "Rh2": {"Vzz_1e21_V_per_m2": -2.4, "asymmetry": 0.0}, "Rh3": {"Vzz_1e21_V_per_m2": -3.87, "asymmetry": 0.01}, "Sn": {"Vzz_1e21_V_per_m2": 3.49, "asymmetry": 0.0}}}, "structure": {"cell": {"a": 3.845, "c": 7.715}, "sites": [["V", "1a", 0, 0, 0], ["Rh", "1c", 0.5, 0.5, 0], ["Rh", "1d", 0.5, 0.5, 0.5], ["Rh", "4i", 0, 0.5, 0.2344], ["Sn", "1b", 0, 0, 0.5]], "relaxed_in": "r²SCAN", "starting_structure": "a calculated one from the Alexandria database"}, "ground_state": {"method": "r²SCAN", "program": "dft", "energy_above_hull_meV_per_atom": 0, "magnetic_order": "none"}, "notes_on_the_results": {"notes": ["At V, a coarser mesh of k-points changes the gradient by 29%.", "By Löwdin's projections, V's d orbitals hold 3.75 electrons, and dxy + dx²−y² − (dxz + dyz)/2 − dz² is +0.01, with z along the axis of Vzz. These counts move charge from anions to cations, so they compare only between sites with like neighbours, and to about 0.03 electron. A positive imbalance makes Vzz more positive, but uneven p orbitals, which aren't counted, often outweigh it.", "At Rh1, Rh2, Rh3 and Sn, a coarser mesh of k-points may change the gradient by up to a quarter, or by 0.04 × 10²¹ V/m² where it is small.", "At V the asymmetry comes out as 0.00, with Vzz along c, and 51V's coupling and highest NQR line as 0.031 and 0.007 MHz. Only Vzz is given as a value, and it shows only that the gradient is near zero, since in a metal so small a one may be mostly the k-mesh's noise."]}, "run_times": {"this_property": ["r²SCAN single point with electric field gradients (8 atoms, 3,388 k-points): 16 s on 16 vCPUs (AMD EPYC).", "r²SCAN single point with electric field gradients (8 atoms, 1,620 k-points): 30 s on 4 vCPUs (AMD EPYC).", "r²SCAN single point (8 atoms, 810 k-points): 22 s on 4 vCPUs (AMD EPYC).", "Together these used 7.7 vCPU-minutes."]}}